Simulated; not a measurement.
{"formula": "Cu2ZnGeTe2S2", "space_group": "C2", "property": "band gap under pressure", "method": {"name": "r²SCAN, from cells of slightly less and more volume with the shape and atoms relaxed, at 0 K", "program": "our DFT code", "known_error": "In our tests of r²SCAN on nine mostly stiff crystals without moments, the gap's dE/d ln V was on average 1.0 eV from the measured one and its dE/dP 7 meV per GPa, though a soft crystal's error per GPa can be many times that."}, "notes": ["The remaining notes are on the crystal's structure and ground state.", "The ground state's two gaps alone don't show whether spin–orbit coupling has inverted the bands.", "r²SCAN puts Cu's and Ag's filled d levels too high, so such a compound's gap is typically 0.6 to 1.1 eV too narrow, and can close."], "caution": "Some of these results are doubtful; see the notes after them.", "values": {"gap_slope_with_pressure_meV_per_GPa": 50.6, "gap_slope_with_log_volume_eV": -3.35, "least_direct_gap_slope_with_log_volume_eV": -3.35, "hydrostatic_bulk_modulus_GPa": 66.2}, "structure": {"cell": {"a": 12.555, "b": 5.648, "c": 5.645, "beta": 115.85}, "sites": [["Cu", "4c", 0.2497, 0, 0.3055], ["Zn", "2a", 0, 0.5293, 0], ["Ge", "2b", 0, 0.964, 0.5], ["Te", "4c", 0.1364, 0.2413, 0.8805], ["S", "4c", 0.1242, 0.7493, 0.378]], "relaxed_in": "r²SCAN", "starting_structure": "a calculated one from the Open Quantum Materials Database"}, "ground_state": {"method": "r²SCAN", "program": "our DFT code", "energy_above_hull_meV_per_atom": 58, "band_gap_eV": 0.38, "band_gap_with_spin_orbit_eV": 0.32, "magnetic_order": "none"}, "repeats": [{"of": "a calculation under pressure", "report": ["This is VASP's calculation of the response to pressure, in r²SCAN, after the crystal was relaxed again.", "Under pressure: with 1% less and more volume (steps of 0.01 in ln V), and the shape and atoms relaxed, the pressure changes by +0.58 and −0.75 GPa, which is a bulk modulus of 66.5 GPa.", "The r²SCAN gap changes by +33 meV when squeezed and by −33 meV when stretched, so dE/d ln V is −3.31 eV and dE/dP is 49.7 meV per GPa.", "The gap stays direct, so the least direct gap has the same slope.", "To allow for noise, this repeat takes a kink 1.5 times as large as a first run would. It may leave a strained cell's shape less fully relaxed, and doesn't refine its search for the band edges."], "run_times": {"this_calculation": ["The learned potential PET-OMat, finite-difference Hessian to precondition DFT's relaxation, 4 runs (8 atoms): 8 to 12 s each on 4 vCPUs (AMD EPYC), summing to 43 s."]}}], "notes_on_the_results": {"notes": ["With 1% less and more volume (steps of 0.01 in ln V), and the shape and atoms relaxed, the pressure changes by +0.68 and −0.65 GPa, which is a bulk modulus of 66.2 GPa. Each 1% of volume changes a by 0.32%, b by 0.33% and c by 0.35%, and the angles too.", "The r²SCAN gap changes by +34 meV when squeezed and by −33 meV when stretched, so dE/d ln V is −3.35 eV and dE/dP is 50.6 meV per GPa.", "The gap stays direct, so the least direct gap has nearly the same slope.", "Spin–orbit coupling may invert the bands, and these values, which leave it out, could then be far off."]}, "run_times": {"this_property": ["Our DFT code, r²SCAN relaxation in a fixed cell, 7 runs (8 atoms, 216 k-points): from 6 s (1 step) to 39 s (5 steps) on 16 vCPUs (AMD EPYC), summing to 2.4 min.", "Our DFT code, r²SCAN single point with band energies, 3 runs (8 atoms, 128 k-points): from 21 s (bands at 49 k-points) to 23 s (bands at 64 k-points) on 4 vCPUs (AMD EPYC), summing to 66 s.", "Together these used 43 vCPU-minutes."]}}